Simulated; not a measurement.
{"formula": "Zn2AsBr", "space_group": "I-42d", "property": "electric field gradients and quadrupole couplings", "method": {"name": "r²SCAN+rVV10", "program": "dft", "known_error": "In our tests on 74 crystals, 83 quadrupole couplings of various elements lay typically 10% from the measured ones, and within 25% four times in five, though small ones can be far off."}, "notes": ["The gradients are for atoms at rest. Vzz is the tensor's principal value of largest size. A coupling is the size of eQVzz/h, for the isotope's tabulated quadrupole moment Q (Stone, IAEA, INDC(NDS)-0833, 2021).", "The remaining notes are on the crystal's structure and ground state.", "The gap in r²SCAN+rVV10 is typically 20 to 30% too narrow, by our tests."], "values": {"sites": {"Zn": {"Vzz_1e21_V_per_m2": -13.0, "asymmetry": 0.3, "isotope": "67Zn", "quadrupole_coupling_size_MHz": 38.4, "highest_NQR_line_MHz": 11.3}, "As": {"Vzz_1e21_V_per_m2": 0.131, "asymmetry": 0.0, "isotope": "75As", "quadrupole_coupling_size_MHz": 0.987, "highest_NQR_line_MHz": 0.493}, "Br": {"Vzz_1e21_V_per_m2": -0.25, "asymmetry": 0.0, "Vzz_axis": "along c", "isotope": "79Br", "quadrupole_coupling_size_MHz": 1.87, "highest_NQR_line_MHz": 0.933}}}, "structure": {"cell": {"a": 5.756, "c": 11.805}, "sites": [["Zn", "8d", 0.1973, 0.25, 0.125], ["As", "4a", 0, 0, 0], ["Br", "4b", 0, 0, 0.5]], "relaxed_in": "r²SCAN+rVV10", "starting_structure": "a calculated one from the Alexandria database"}, "ground_state": {"method": "r²SCAN+rVV10", "program": "dft", "energy_above_hull_meV_per_atom": 17, "magnetic_order": "none"}, "notes_on_the_results": {"notes": ["By Löwdin's projections, Br's p orbital along the axis of Vzz holds 1.88 electrons, and the two across it 1.88 each on average. These counts move charge from anions to cations, so they compare only between sites with like neighbours, and to about 0.03 electron. In our tests an imbalance of under 0.2 electron followed the gradient poorly."]}, "run_times": {"this_property": ["r²SCAN+rVV10 single point with electric field gradients (8 atoms, 200 k-points): 20 s on 4 vCPUs (AMD EPYC).", "r²SCAN+rVV10 single point (8 atoms, 200 k-points): 27 s on 4 vCPUs (Intel Xeon).", "Together these used 3.1 vCPU-minutes."]}}